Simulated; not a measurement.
{"fragment": "Al(CH3CH(CH2)CH3)3", "formula": "AlC12H27", "covered_by": "dmap*, 3 in the cell, or 1.8 a nm²", "abbreviations": {"CH3CH(CH2)CH3": "isobutyl, C4H9", "dmap": "1-dimethylamino-2-propoxide, C5H12NO"}, "face": "NiAl(110)", "about": "Part of a network of reactions for the thermal atomic layer deposition of NiAl on itself. The slab was cut from the crystal at rev-vdW-DF2's lattice (a = 2.881 Å), and is 6.2 Å thick, with its lowest 50% of atoms held and Al and Ni outermost. In rev-vdW-DF2 it had the lowest surface energy of 8 endings of 5 low-index faces that aren't polar, each in its smallest cell, at chemical potentials midway between those of the film's equilibria with its two neighbouring solids. In rev-vdW-DF2's tests of this slab with Cl, CO and an adatom, a finer k-mesh than the energies' moved an energy of adsorption by up to 0.02 eV (1.2%), a wider cell (where the site was the same) by 0.01 eV (1.1%), and more held layers by 0.04 eV (2.9%), where the percentages are of those energies' mean size.", "method": "Plane-wave PAW DFT in our DFT code. rev-vdW-DF2 made the structures and vibrations, from starts that learned potentials proposed, and r²SCAN+rVV10, optB88-vdW and RPBE are single points on those structures. optB88-vdW is close kin to rev-vdW-DF2, so their agreement shows little. RPBE has no dispersion, so it binds large fragments too weakly, to the slab and to each other. A star marks what is adsorbed. Energies are electronic, with no zero-point energy unless they say so. PET-MAD ran with D3 dispersion. The slab is Al56Ni56, with its lowest 56 atoms held, in a cell of 1.64 nm² by 30 Å, with a dipole correction. Its k-mesh is 2×2 shifted for structures and 3×3 for energies, which are extrapolated from a Gaussian smearing of 0.2 eV. Each energy had a search for lower electronic states. rev-vdW-DF2's also tested for a magnet, and the other methods have spin only where it found one. In a bond or a structure the slab's atoms are marked (s) and the layer's (l), and z is from the slab's highest atom under the layer alone. Atoms count as bonded within 1.22 times the sum of their covalent radii plus 0.1 Å, and hollows of different stacking aren't told apart. Wavenumbers are with the slab held still, so by the reduced mass the stretch of a bond to one of its atoms is too low, by up to about half where that atom is much the lighter. The layer is held still too, so the stretch of a heavy atom's bond to one of its light atoms can be several times too low. The layer's copies are spectators, and whatever the equation names is added to them. Every structure has that same count, which stay whole on the slab but are arranged anew, and its energy is taken against the layer alone, as its own search arranged it, which needn't be the lowest way. What is added can squeeze the spectators into the rest of a small cell, which can cost more than on a wide face at this coverage. Only a metal atom that is added, bare or in a complex, may bond to spectators, and not if one of its ligands is their like. Any other bond to one counts as another species, and so as another step. Whether such a layer would form, or last at a process's temperature, isn't tested here.", "the_layer_alone_in_rev-vdW-DF2": {"copies_by_their_bonds": {"N to 1 Al; O to 2 Al": 1, "N to 1 Al; O to 1 Al": 1, "N to 1 Al; O to 2 Al and 1 Ni": 1}}, "known_errors": ["Against 9 binding energies of H, O and small molecules on Ru, Rh and Ir, derived from measurements, the mean absolute error was 0.33 eV (29% of the mean size) in rev-vdW-DF2, 0.49 (43%) in r²SCAN+rVV10, 0.33 (29%) in optB88-vdW and 0.29 (25%) in RPBE. In rev-vdW-DF2, all of them were too strong. RPBE's error is mostly that of NH₃ and two alkanes, which it binds too weakly or not at all. In rev-vdW-DF2, 7 differences between them of over 0.2 eV (0.61 on average) were 25% off, and 100% had the right sign. So rev-vdW-DF2 missed our pass mark (0.2 eV and 25%, with differences under 50% off and 85% right in sign). Trends between faces are barely tested. No measured case had a halogen, a precursor or a large ligand, or was on Mo or a compound.", "In all 26 whole reactions that were checked against tabulated enthalpies (of metal halides, carbonyls and RuO₄), all four methods put the way from the gaseous precursor to the film too far uphill, by a mean 1.6 to 1.9 eV a molecule (47% to 57% of the mean size). Their spread doesn't show this error, and how it's shared among the steps is unknown.", "That check is of clean faces. Among spectators only two values were checked, water's binding among O on Ru and CO's barrier to burning among O on Rh (with 0.44 of a layer, against the measured 0.5), and the mean absolute error was 0.18 eV (20% of the mean size) in rev-vdW-DF2, 0.33 (37%) in r²SCAN+rVV10, 0.18 (21%) in optB88-vdW and 0.27 (30%) in RPBE. These are too few for a pass.", "A lower arrangement may exist. A fragment that is no step's reactant has seldom had such a start.", "Of 161 random states and tops on covered faces, a search twice as long from another seed found one lower by over 0.1 eV for 29 (18%), by 1.12 eV at most, and only a higher one for 25. It found one for 1 of the 2 that had none.", "In 14 random cases with no spin in the narrower cells, VASP's r²SCAN+rVV10 gave the saddles' heights over their two ends within 0.008 eV of this program's on average (1.0% of their mean size), and 0.04 eV at worst."], "search": "The learned potential PET-MAD relaxed 112 starts, and then 64 changes to the lowest. The starts brought the free molecule down onto the layer or into a hole in it, or took its poses from the clean face, so a lower form may lie behind a barrier. One more had DFT's state on the clean face, held while the spectators settled. Some were set aside, as it broke up (11 starts); two spectators came within bonding distance (3 starts). Another learned potential relaxed the lowest again. DFT relaxed 7 of the proposed structures.", "reaction": "Al(CH3CH(CH2)CH3)3(g) → Al(CH3CH(CH2)CH3)3*", "its_energy_eV": {"covered": {"rev-vdW-DF2": -0.68, "r²SCAN+rVV10": -0.73, "optB88-vdW": -0.99, "RPBE": 0.59, "range": "1.58 eV, 211% of their mean size (0.31 eV without RPBE)", "signs": "differ, but only by RPBE's"}, "clean": {"rev-vdW-DF2": -1.25, "r²SCAN+rVV10": -1.38, "optB88-vdW": -1.36, "RPBE": 0.62}}, "rise_from_the_clean_face_eV": {"rev-vdW-DF2": 0.57, "r²SCAN+rVV10": 0.65, "optB88-vdW": 0.37, "RPBE": -0.03, "range": "0.68 eV, 168% of their mean size (0.28 eV without RPBE)", "signs": "too near zero to tell"}, "in_rev-vdW-DF2": {"bonded": "it lies clear of the slab", "bonded_on_the_clean_face": "Al to 2 Al and 2 Ni; C to 1 Al", "bonds_to_the_slab_Å": "none, and the nearest contact is 3.26 Å", "own_bonds_Å": {"Al1–C2": 1.99, "C2–C5": 1.54, "C5–C7": 1.53, "C5–C11": 1.53, "Al1–C15": 1.98, "C15–C18": 1.55, "C18–C20": 1.53, "C18–C24": 1.53, "Al1–C28": 1.99, "C28–C31": 1.54, "C31–C33": 1.53, "C31–C37": 1.53}, "bader_charge_e": -0.04, "bader_charges_e": {"Al1": 2.21, "C2": -0.68, "C5": 0.09, "C7": 0.02, "C11": 0.02, "C15": -0.68, "C18": 0.08, "C20": 0.02, "C24": 0.0, "C28": -0.68, "C31": 0.09, "C33": 0.02, "C37": 0.02}, "work_function_eV": {"the_layer_alone": 2.86, "with_it": 2.95}, "wavenumbers_cm-1": "34 35 40 47 52 56 62 62 77 86 88 96 106 114 134 183 188 213 233 241 255 259 270 284 314 334 336 366 369 385 408 451 502 523 557 587 633 667 693 791 795 797 897 898 900 932 935 941 945 951 957 983 997 1005 1008 1017 1038 1142 1155 1162 1164 1166 1176 1181 1187 1190 1297 1300 1301 1311 1322 1324 1346 1346 1349 1361 1362 1367 1385 1386 1394 1413 1433 1435 1436 1439 1441 1442 1449 1451 1452 1455 1457 2863 2865 2867 2873 2879 2884 2904 2909 2913 2917 2922 2925 2928 2933 2943 2947 2977 2980 2980 2983 2989 2993 2995 2996 2996 2996 2997", "to_the_nearest_spectators_Å": ["H4–H(l) 2.21", "H25–H(l) 2.37", "H34–H(l) 2.40"], "structure_Å": "Al1 0.00 0.00 6.47; C2 0.22 -1.95 6.80; H3 -0.54 -2.20 7.57; H4 -0.16 -2.43 5.88; C5 1.56 -2.59 7.19; H6 1.43 -3.69 7.21; C7 2.01 -2.18 8.59; H8 2.18 -1.09 8.65; H9 2.95 -2.68 8.88; H10 1.24 -2.43 9.35; C11 2.65 -2.29 6.16; H12 2.33 -2.57 5.15; H13 3.58 -2.84 6.38; H14 2.90 -1.21 6.15; C15 -1.82 0.42 5.81; H16 -2.01 1.50 5.71; H17 -2.60 0.04 6.51; C18 -2.00 -0.26 4.43; H19 -1.92 -1.35 4.57; C20 -3.37 0.03 3.81; H21 -4.18 -0.33 4.46; H22 -3.47 -0.45 2.82; H23 -3.50 1.12 3.66; C24 -0.87 0.17 3.49; H25 0.12 -0.11 3.89; H26 -0.87 1.26 3.35; H27 -0.96 -0.29 2.49; C28 1.50 1.29 6.72; H29 2.20 1.12 5.88; H30 2.06 0.95 7.61; C31 1.21 2.80 6.84; H32 2.16 3.31 7.09; C33 0.70 3.39 5.53; H34 0.54 4.48 5.62; H35 1.42 3.23 4.70; H36 -0.25 2.94 5.23; C37 0.23 3.08 7.98; H38 0.07 4.16 8.12; H39 0.60 2.67 8.93; H40 -0.76 2.62 7.77; H(l) 0.19 -3.36 3.91; H(l) 1.74 -0.03 2.16; H(l) -0.37 5.12 3.50"}, "notes": ["Al(CH3CH(CH2)CH3)3* is bound differently on the clean face (Al to 2 Al and 2 Ni; C to 1 Al), so the two faces' values are of unlike states."], "doubts": ["Some of these results are doubtful; see the notes after them."], "notes_on_the_results": {"doubts": ["In rev-vdW-DF2 3 of 5 starts of Al(CH3CH(CH2)CH3)3* on the clean face didn't stay as they were. The lowest of those became Al(CH3CH(CH2)CH3)2* + CH3CH(CH2)CH3*, 0.05 eV below the given state, which may be short-lived."]}, "run_times": ["a search for a fragment's layers with the learned potential PET-MAD (283 atoms): 6,608 s on 16 vCPUs (AMD EPYC).", "anneals by molecular dynamics, and relaxations with a learned potential, and not DFT (169 atoms): 116 s on one shared H100.", "relaxations with a learned potential, and not DFT, 2 runs (169 to 209 atoms): 2 to 3 s each on one shared H100.", "rev-vdW-DF2 relaxation of a slab in our DFT code, 11 runs (169 to 209 atoms): 190 to 2,558 s each on 16 vCPUs (AMD EPYC, Intel Xeon).", "a run of our DFT code that needed more memory, 2 runs (169 atoms): 446 to 552 s each on 16 vCPUs (AMD EPYC, Intel Xeon).", "rev-vdW-DF2 single point on a slab in our DFT code, with a search for lower electronic states, 5 runs (169 to 209 atoms): 221 to 423 s each on 32 vCPUs (AMD EPYC, Intel Xeon).", "a search for a fragment's poses with the learned potential PET-MAD (152 atoms): 2,747 s on 16 vCPUs (AMD EPYC).", "a search for a fragment's poses among spectators with the learned potential PET-MAD (209 atoms): 4,371 s on 16 vCPUs (AMD EPYC).", "a search for spectators' places around a held fragment with the learned potential PET-MAD (209 atoms): 814 s on 16 vCPUs (AMD EPYC).", "rev-vdW-DF2 single point on a slab in our DFT code, with a search for lower electronic states, 3 runs (169 atoms): 173 to 1,001 s each on 16 vCPUs (Intel Xeon).", "r²SCAN+rVV10 single point on a slab in our DFT code, with a search for lower electronic states, 2 runs (169 atoms): 377 to 381 s each on 16 vCPUs (AMD EPYC).", "optB88-vdW single point on a slab in our DFT code, with a search for lower electronic states, 2 runs (169 atoms): 154 to 350 s each on 16 vCPUs (AMD EPYC, Intel Xeon).", "RPBE single point on a slab in our DFT code, with a search for lower electronic states, 2 runs (169 atoms): 106 to 318 s each on 16 vCPUs (AMD EPYC, Intel Xeon).", "rev-vdW-DF2 force constants of an adsorbate by finite differences in our DFT code, 7 runs (209 atoms): 1,027 to 4,030 s each on 16 vCPUs (AMD EPYC, Intel Xeon).", "r²SCAN+rVV10 single point on a slab in our DFT code, with a search for lower electronic states, 2 runs (209 atoms): 186 to 315 s each on 32 vCPUs (AMD EPYC, Intel Xeon).", "optB88-vdW single point on a slab in our DFT code, with a search for lower electronic states, 2 runs (209 atoms): 79 to 123 s each on 32 vCPUs (AMD EPYC, Intel Xeon).", "RPBE single point on a slab in our DFT code, with a search for lower electronic states, 2 runs (209 atoms): 59 to 110 s each on 32 vCPUs (AMD EPYC).", "rev-vdW-DF2 relaxation with a molecule's height held in our DFT code, with the learned potential PET-MAD choosing the steps, 2 runs (209 atoms): 1,581 to 2,088 s each on 16 vCPUs (Intel Xeon)."]}